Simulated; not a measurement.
{"formula": "V2CuGa", "space_group": "P4/mmm", "property": "relaxed structure and formation energy", "method": {"name": "r²SCAN", "program": "dft", "known_error": "On magnetic metals in our tests, it missed measured formation enthalpies by 0.08 eV per atom and volumes by 2% on average. Its competing phases and elements may have used any of our builds. Put on one zero, their energies agreed within 0.13 meV per atom in nine of ten, but about one magnetic run in fifty ended in another state."}, "notes": ["A learned potential took the relaxation's first steps, and DFT finished it. No distortion of lower symmetry was looked for, except any that an order of spins or orbitals brings, so the crystal may be unstable against one.", "The hull is built from a list of measured and predicted phases of these elements, in the same method. Most of those were relaxed by a learned potential and then loosely by DFT, which in a few left the potential's cell as it was.", "In our tests the cohesive energies of 22 transition metals missed by 0.4 eV per atom on average, and a compound carries its elements' errors in proportion.", "The states at the Fermi level are averaged over about 0.1 eV.", "The formation energy is relative to bcc V, fcc Cu and α-Ga.", "Our list of phases has no other structure of this formula, so none was compared.", "r²SCAN can give a metal moments that are too large, or that the real one lacks, and can choose the wrong order."], "values": {"formation_energy_eV_per_atom": -0.226, "energy_above_hull_meV_per_atom": 0, "cohesive_energy_eV_per_atom": 4.25, "band_gap_eV": 0.0, "states_at_fermi_level_per_eV_per_atom": 0.43, "unenhanced_sommerfeld_coefficient_mJ_per_K2_per_mol_of_atoms": 1.0, "density_g_per_cm3": 7.32, "volume_Å3_per_atom": 13.34, "magnetic_order": "antiferromagnetic", "kind_of_order_is_decided_in_this_method": true, "net_moment_μB_per_formula_unit": 0.0, "dimensions_of_bonding": 3, "is_polar": false, "nearest_neighbours_Å": {"Cu–Ga": 2.56, "V–V": 2.56}, "neighbours": {"V": "4 V at 2.56 Å, 4 Cu at 2.72 Å and 4 Ga at 2.72 Å [cuboctahedron]", "Cu": "4 Ga at 2.56 Å and 8 V at 2.72 Å [cuboctahedron]", "Ga": "4 Cu at 2.56 Å and 8 V at 2.72 Å [cuboctahedron]"}, "shortest_distances_of_other_pairs_Å": {"Cu–Cu": 3.62, "Ga–Ga": 3.62}, "lowest_mixture_of_other_formulas": [{"formula": "V3Ga", "space_group": "Fm-3m", "share_of_atoms": 0.667, "formation_energy_eV_per_atom": -0.278, "structure_is_from": "our own calculations"}, {"formula": "Cu3Ga", "space_group": "P6_3/mmc", "share_of_atoms": 0.333, "formation_energy_eV_per_atom": -0.105, "structure_is_from": "the Materials Project"}], "energy_above_that_mixture_meV_per_atom": -6}, "structure": {"cell": {"a": 3.619, "c": 4.074}, "sites": [["V", "2e", 0, 0.5, 0.5], ["Cu", "1a", 0, 0, 0], ["Ga", "1c", 0.5, 0.5, 0]], "relaxed_in": "r²SCAN", "before_relaxation": {"source": "a calculated one from the Alexandria database", "space_group": "P4/mmm", "cell": {"a": 3.607, "c": 4.08}, "sites": [["V", "2e", 0, 0.5, 0.5], ["Cu", "1a", 0, 0, 0], ["Ga", "1c", 0.5, 0.5, 0]]}}, "run_times": {"relaxation_and_ground_state": ["The learned potential PET-OMat, first guess at the structure, which DFT may not use (4 atoms): 8 s on 4 vCPUs (Intel Xeon).", "r²SCAN single point, 11 runs: from 6 s (4 atoms, 192 k-points, spin-polarised) to 28 s (8 atoms, 784 k-points, spin-polarised) on 4 vCPUs (AMD EPYC), summing to 2.2 min.", "r²SCAN relaxation, 4 runs (4 atoms, spin-polarised, 6 steps): from 13 s (720 k-points) to 28 s (700 k-points) on 4 vCPUs (AMD EPYC), summing to 88 s.", "r²SCAN relaxation, 4 runs: from 12 s (4 atoms, 4,050 k-points, 5 steps) to 19 s (8 atoms, 784 k-points, spin-polarised, 4 steps) on 16 vCPUs (AMD EPYC), summing to 58 s.", "r²SCAN single point with band energies (8 atoms, 784 k-points, bands at 205 k-points, spin-polarised): 12 s on 16 vCPUs (AMD EPYC).", "Together these used 34 vCPU-minutes."]}}